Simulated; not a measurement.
{"series": "Adsorption of pyridine on α-Al₂O₃(0001), beyond DFT", "what_changes": "how the surface is ended", "about": "These values are gathered from the members' own records, and the series may have further members that aren't given here. A pair of members is compared in the methods that have both. The methods disagree on it if two put it in opposite orders, each by more than any stated margin, and it's otherwise too close to tell if one is within that margin. Signs are counted likewise. A percentage is null where the mean size is within the margin. Agreement between methods doesn't show that they're right.", "quantities": [{"quantity": "adsorption energy, in eV", "methods_and_checks": ["Plane-wave PAW DFT, with one adsorbate in a periodic slab's cell. A learned potential proposed the poses, r²SCAN+rVV10 relaxed the best, and the other functionals took its lowest structure, which they relaxed again on metals and left as it was elsewhere, so another form may be lower in them. Each value is for the lowest structure found in which the adsorbate stays whole, counted from the clean slab and the free adsorbate, and is negative for binding. A member that reacted in every start, or in effect in its lowest structure, is missing. Reactions weren't searched for and no barrier was calculated, so a member with no remark on a lower product may be only metastable too. Members can also differ in their cell, as each one's coverage shows, and unlike surfaces in their slab's thickness and in how fully they're ended. The methods beyond DFT are single points on r²SCAN+rVV10's structures. The RPA takes the whole slab and PBEsol's orbitals, and rSE adds renormalised single excitations. A CCSD(T)-corrected value is RPA+rSE's on the slab, or failing that r²SCAN+rVV10's, plus CCSD(T)'s difference from it on a capped cluster."], "members": [{"member": "bare α-Al₂O₃(0001)", "note": "0.7 per nm²; N bonded to the surface's Al at 1.95 Å; in RPA+rSE its class passed our check against measurements", "RPA+rSE": -2.0, "RPA": -1.89, "r²SCAN+rVV10": -2.03, "rev-vdW-DF2": -1.88, "RPBE-D3": -1.82, "HSE06-D3": -2.13, "ωB97M-V": -2.03}, {"member": "fluorinated α-Al₂O₃(0001), with 15.3 bridging F per nm²", "note": "0.7 per nm²; no bond to the surface; in r²SCAN+rVV10 its class is unchecked against measurements; in RPA+rSE its class is unchecked against measurements", "RPA+rSE": -0.3, "RPA": -0.25, "r²SCAN+rVV10": -0.39, "rev-vdW-DF2": -0.33, "RPBE-D3": -0.36, "HSE06-D3": -0.45, "ωB97M-V": -0.42}, {"member": "hydroxylated α-Al₂O₃(0001), with 15.3 bridging OH per nm²", "note": "0.7 per nm²; hydrogen-bonded; in r²SCAN+rVV10 its class is unchecked against measurements; in RPA+rSE its class is unchecked against measurements", "RPA+rSE": -0.56, "RPA": -0.41, "r²SCAN+rVV10": -0.63, "rev-vdW-DF2": -0.57, "RPBE-D3": -0.64, "HSE06-D3": -0.7, "ωB97M-V": -0.64}], "agreement": {"margin": 0.05, "all methods": {"on_each_member's_sign": {"agree": 3, "disagree": 0}, "on_each_pair's_order": {"agree": 3, "disagree": 0}}, "RPA against RPA+rSE": {"on_each_member's_sign": {"agree": 3, "disagree": 0}, "on_each_pair's_order": {"agree": 3, "disagree": 0}, "mean_difference": 0.103, "mean_absolute_difference_as_percent_of_the_mean_size": 10.8, "mean_absolute_difference_in_changes_between_members_as_percent_of_their_mean_size": 5.9}, "r²SCAN+rVV10 against RPA+rSE": {"on_each_member's_sign": {"agree": 3, "disagree": 0}, "on_each_pair's_order": {"agree": 3, "disagree": 0}, "mean_difference": -0.0633, "mean_absolute_difference_as_percent_of_the_mean_size": 6.6, "mean_absolute_difference_in_changes_between_members_as_percent_of_their_mean_size": 3.5}, "rev-vdW-DF2 against RPA+rSE": {"on_each_member's_sign": {"agree": 3, "disagree": 0}, "on_each_pair's_order": {"agree": 3, "disagree": 0}, "mean_difference": 0.0267, "mean_absolute_difference_as_percent_of_the_mean_size": 5.6, "mean_absolute_difference_in_changes_between_members_as_percent_of_their_mean_size": 8.8}, "RPBE-D3 against RPA+rSE": {"on_each_member's_sign": {"agree": 3, "disagree": 0}, "on_each_pair's_order": {"agree": 3, "disagree": 0}, "mean_difference": 0.0133, "mean_absolute_difference_as_percent_of_the_mean_size": 11.2, "mean_absolute_difference_in_changes_between_members_as_percent_of_their_mean_size": 15.3}, "HSE06-D3 against RPA+rSE": {"on_each_member's_sign": {"agree": 3, "disagree": 0}, "on_each_pair's_order": {"agree": 3, "disagree": 0}, "mean_difference": -0.14, "mean_absolute_difference_as_percent_of_the_mean_size": 14.7, "mean_absolute_difference_in_changes_between_members_as_percent_of_their_mean_size": 1.2}, "ωB97M-V against RPA+rSE": {"on_each_member's_sign": {"agree": 3, "disagree": 0}, "on_each_pair's_order": {"agree": 3, "disagree": 0}, "mean_difference": -0.0767, "mean_absolute_difference_as_percent_of_the_mean_size": 8.0, "mean_absolute_difference_in_changes_between_members_as_percent_of_their_mean_size": 5.3}}}]}